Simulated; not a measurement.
{"formula": "CsIn2NpCl6", "space_group": "R3", "property": "relaxed structure and formation energy", "method": {"name": "r²SCAN+rVV10", "program": "dft", "known_error": "On compounds of Pa to Cm in our tests, with or without rVV10, it missed over 50 measured formation enthalpies by 0.07 to 0.08 eV per atom and 147 volumes by 2.2% on average."}, "notes": ["A learned potential took the relaxation's first steps, and DFT finished it. No distortion of lower symmetry was looked for, except any that an order of spins or orbitals brings, so the crystal may be unstable against one.", "The values with spin–orbit coupling rest on a further run, with no atom moved and the spins started along c. All the others leave it out. With Pa to Cm we haven't tested the coupling's effect on the formation energy against measurement, and it can differ much between functionals and between programs.", "The hull is built from a list of measured and predicted phases of these elements, in the same method. Most of those were relaxed by a learned potential and then loosely by DFT, which in a few left the potential's cell as it was.", "In our tests the cohesive energies of Th to Cm missed by up to 1 eV per atom.", "A label such as In1 counts that element's sites, in the structure's order.", "The formation energy is relative to bcc Cs, fcc In, α-Np and Cl₂ molecules.", "Our list of phases has no other structure of this formula, so none was compared.", "A partly filled 5f shell has several states in r²SCAN, and a calculation can end in one that is up to 0.1 eV per atom above the lowest, with another gap and another ranking of the magnetic orders.", "The moments on neptunium are the spins alone, without the orbital moment, which opposes the spin and is usually as large or larger. The real moments on neptunium, and their order, may be quite different, or they may vanish.", "Neptunium has no stable isotope, so this crystal is radioactive.", "r²SCAN+rVV10 can choose the wrong magnetic order, or give one to a crystal that really has none."], "caution": "Some of these results are doubtful; see the notes after them.", "structure": {"cell": {"a": 8.076, "c": 17.9}, "sites": [["Cs", "3a", 0, 0, 0], ["In", "3a", 0, 0, 0.2464], ["In", "3a", 0, 0, 0.7661], ["Np", "3a", 0, 0, 0.5409], ["Cl", "9b", 0.0771, 0.3422, 0.1356], ["Cl", "9b", 0.1065, 0.7073, 0.3152]], "relaxed_in": "r²SCAN+rVV10", "before_relaxation": {"source": "a calculated one from the Alexandria database", "space_group": "R3", "cell": {"a": 8.002, "c": 20.888}, "sites": [["Cs", "3a", 0, 0, 0], ["In", "3a", 0, 0, 0.2068], ["In", "3a", 0, 0, 0.7153], ["Np", "3a", 0, 0, 0.5158], ["Cl", "9b", 0.0593, 0.3611, 0.1145], ["Cl", "9b", 0.0884, 0.6971, 0.2703]]}}, "values": {"formation_energy_eV_per_atom": -1.818, "energy_above_hull_meV_per_atom": 101, "cohesive_energy_eV_per_atom": 3.7, "band_gap_eV": 1.92, "gap_is_direct": false, "least_direct_gap_eV": 1.93, "density_g_per_cm3": 4.0, "volume_Å3_per_atom": 33.7, "magnetic_order": "ferromagnetic", "kind_of_order_is_decided_in_this_method": false, "net_moment_μB_per_formula_unit": 4.0, "formation_energy_with_spin_orbit_eV_per_atom": -1.792, "band_gap_with_spin_orbit_eV": 1.85, "dimensions_of_bonding": 3, "is_polar": true, "nearest_neighbours_Å": {"Np–Cl": 2.72, "In–Cl": 2.91, "Cs–Cl": 3.33}, "neighbours": {"Cs": "6 Cl (3 at 3.33 and 3 at 3.49 Å)", "In1": "6 Cl (3 at 3.14 and 3 at 3.20 Å)", "In2": "6 Cl (3 at 2.91 and 3 at 3.34 Å)", "Np": "6 Cl (3 at 2.72 and 3 at 2.79 Å) [NpCl₆ octahedron, angles 78 to 102°]", "Cl1": "1 Np at 2.72 Å, 2 In at 3.20 and 3.34 Å and 1 Cs at 3.49 Å", "Cl2": "1 Np at 2.79 Å, 2 In at 2.91 and 3.14 Å and 1 Cs at 3.33 Å"}, "lowest_mixture_of_other_formulas": [{"formula": "Cs3In2Cl9", "space_group": "R-3c", "share_of_atoms": 0.467, "formation_energy_eV_per_atom": -1.942, "structure_is_from": "the Materials Project"}, {"formula": "NpCl3", "space_group": "P6_3/m", "share_of_atoms": 0.4, "formation_energy_eV_per_atom": -2.533, "structure_is_from": "the Materials Project"}, {"formula": "In", "share_of_atoms": 0.133}], "energy_above_that_mixture_meV_per_atom": 101}, "notes_on_the_results": {"notes": ["The crystal's relaxation moved far from the starting structure.", "Through its 6 Cl, In1 shares edges with 3 Np, and corners with 6 In (In–Cl–In 110 to 142°). Through its 6 Cl, In2 shares a face with 1 Np, and corners with 6 In (In–Cl–In 110 to 142°) and 3 Np. Through its 6 Cl, Np shares a face with 1 In, edges with 3 In, and corners with 3 In. That count leaves out Cs.", "The magnetic order is undecided, since the lowest states are too close to rank with confidence. The spins lie 7.6 Å or more apart and hardly couple, so they would be paramagnetic at all but the lowest temperatures.", "The band gap is indirect, from the zone-boundary point k = (0, 0, 1.5) to the zone-boundary point k = (0, 0.5, 1). Both edges of the gap belong to the majority spin. The least direct gap within one spin lies at the zone-boundary point k = (0, 0, 1.5). r²SCAN puts the filled 5f levels of neptunium too high and the empty ones too low, so the real gap may be much wider than r²SCAN's, as it was by 1.5 to 2 eV in our tests of three dioxides. Here k is in the reciprocal axes of the conventional cell."]}, "run_times": {"relaxation_and_ground_state": ["The learned potential PET-OMat, first guess at the structure, which DFT may not use (10 atoms): 7 s on 4 vCPUs (AMD EPYC).", "r²SCAN+rVV10 single point, 3 runs (10 atoms, spin-polarised): from 43 s (3×3×3 k-mesh, light settings) to 2.5 min (3×3×3 k-mesh) on 4 vCPUs (Intel Xeon), summing to 4.0 min.", "r²SCAN+rVV10 single point, 7 runs (spin-polarised, light settings): from 23 s (10 atoms, 4×4×4 k-mesh) to 66 s (20 atoms, 32 k-points) on 16 vCPUs (Intel Xeon), summing to 4.8 min.", "r²SCAN+rVV10 relaxation, 5 runs (spin-polarised): from 37 s (10 atoms, 5×5×5 k-mesh, 2 steps) to 18 min (20 atoms, 108 k-points, 2 steps) on 16 vCPUs, summing to 30 min.", "r²SCAN+rVV10 single point with band energies, 3 runs (10 atoms, spin-polarised): from 23 s (3×3×3 k-mesh, bands at 15 k-points) to 81 s (6×6×6 k-mesh, bands at 57 k-points) on 16 vCPUs, summing to 3.0 min.", "r²SCAN+rVV10+SOC single point with band energies (10 atoms, 3×3×3 k-mesh, bands at 15 k-points): 1.9 min on 16 vCPUs (Intel Xeon).", "Together these used 11 vCPU-hours."]}}